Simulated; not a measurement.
{"formula": "Fe2Ni6Ir", "space_group": "C2/m", "property": "magnetocrystalline anisotropy and orbital moments", "method": {"name": "r²SCAN with spin–orbit coupling, in the projected form, by second variation, summed by tetrahedra", "program": "dft", "known_error": "On 20 ferromagnetic metals in our tests, given their measured structures and orders, it had the measured easy direction for 16 and the anisotropy constant within a factor of two for 10, but another order can reverse its sign. r²SCAN has no unique form for spins that can tilt. On 60 random magnets with small cells, in the DFT code but with smearing, older PAW data and coarser k-meshes, the spin–orbit part in its multicollinear form, which we trust less, differed from the projected form's by a median of 21%, and had the other sign for 6. In the projected form, second variation came within 10% of self-consistent runs for 56 of the 58 of those that had both."}, "notes": ["The anisotropy field is 2K/M, the magnetic hardness is √(K/μ₀M²), and the bound on the energy product is for a coercivity as large as that field.", "With so heavy an element, second variation can be a third off a self-consistent result.", "The anisotropy is for 0 K, and includes the dipolar energy. We haven't tested the orbital moments against measurements.", "An element's sites are numbered as they come in the structure.", "The remaining notes are on the crystal's structure and ground state.", "r²SCAN puts the magnetic metals Cr, Fe and Co too low in energy beside many of their compounds, so one that has been made can seem unstable, most of all where that element is among its competing phases.", "r²SCAN can give a metal moments that are too large, or that the real one lacks, and can choose the wrong order."], "structure": {"cell": {"a": 10.741, "b": 3.547, "c": 5.653, "beta": 108.43}, "sites": [["Fe", "4i", 0.4396, 0, 0.6627], ["Ni", "4i", 0.1122, 0, 0.6637], ["Ni", "4i", 0.2247, 0, 0.3341], ["Ni", "4i", 0.3286, 0, 0.9967], ["Ir", "2a", 0, 0, 0]], "relaxed_in": "r²SCAN", "starting_structure": "a calculated one from the Alexandria database"}, "values": {"anisotropy_constant_MJ_per_m3": 1.24, "anisotropy_energy_meV_per_magnetic_atom": 0.098, "easy_axis": "[101]", "hard_axis": "[−0.14 0 1]", "direction_is_clear_of_the_k_point_error": true, "anisotropy_field_T": 2.5, "magnetic_hardness_parameter": 0.99, "bound_on_the_energy_product_kJ_per_m3": 317, "spin_magnetisation_T": 1.26, "orbital_moments_μB": {"spins along [101]": {"Fe": 0.068, "Ni1": 0.049, "Ni2": 0.051, "Ni3": 0.051, "Ir": 0.07}, "spins along b": {"Fe": 0.065, "Ni1": 0.049, "Ni2": 0.038, "Ni3": 0.051, "Ir": 0.081}}}, "ground_state": {"method": "r²SCAN", "program": "dft", "energy_above_hull_meV_per_atom": 53, "magnetic_order": "ferromagnetic"}, "notes_on_the_results": {"notes": ["Spin–orbit coupling is added to the collinear state by second variation. In r²SCAN the spin moments within atomic spheres are Fe 3.13, Ni1 0.81, Ni2 0.79, Ni3 0.80, Ir 0.61 μB. The magnetic atoms are taken to be those of Fe, Ni1, Ni2 and Ni3.", "The easiest direction is [101]. Spins along b cost 0.098 meV per magnetic atom more, and along [−0.14 0 1], the hardest, 0.107. The barrier between the first two is K = 1.24 MJ/m³, to within about 0.15 from the k-points and how they are summed.", "In meV per magnetic atom, the energy along b less that along [101] is made of +0.076 from spin–orbit coupling in second variation with smearing, +0.024 from removing the smearing and −0.002 from the dipolar fields between the atoms (without a sample's shape). Half the change in each element's spin–orbit energy is Fe +0.064, Ni −0.051, Ir +0.035. That splits what two elements cause together equally between them, and would add up to the first part if second order were exact. Here the shares add up to +0.048, which is far from it, so they are at best a rough guide to which element causes the anisotropy.", "Orbital moments are means over a site's atoms, projected on orthogonalised (Löwdin) atomic orbitals, in second variation, and positive where parallel to the atom's spin.", "The dipolar part is summed over the spin density of the run without spin–orbit coupling. It leaves out each atom's field on itself, taking an atom to be all the points that lie nearest to it.", "In its projected form, r²SCAN sees the spin density only along the direction that is being tested, so a tilt of the spins away from that direction has no exchange field.", "By the DFT code's own check, second variation's spin–orbit part may be off even in sign, through terms of higher order in the coupling or too coarse a k-mesh.", "The finest k-mesh has 11,664 points. The directions' energies are summed on it by tetrahedra, which have no smearing but converge more slowly with the k-mesh. The density, the spin and orbital moments and the elements' shares have a Gaussian smearing of 0.1 eV. The PAW data and the cutoff, of 627 eV, are the defaults of the DFT code."]}, "run_times": {"this_property": ["r²SCAN single point (9 atoms, 432 k-points, spin-polarised): 32 s on 8 vCPUs (Intel Xeon).", "NumPy and SciPy, dipolar sum over the spin density: 4 s on 8 vCPUs (Intel Xeon).", "r²SCAN single point with force-theorem magnetic anisotropy, continued from the converged state, 2 runs (9 atoms, 432 k-points, spin-polarised): 5.1 min (3,456-point k-mesh for the non-self-consistent bands) and 14 min (11,664-point k-mesh for the non-self-consistent bands) on 8 vCPUs (Intel Xeon).", "Together these used 2.6 vCPU-hours."]}}